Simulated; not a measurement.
{"film": "amorphous In–Ga oxide (In:Ga = 1:5)", "defect": "an oxygen vacancy", "method": "Plane-wave PAW DFT in VASP 6.6.1, with the potentials In_d, Ga_d_GW, Zn, O and H, at 450 eV, in a periodic amorphous cell of about 72 metal atoms, made self-consistent at the one k-point (¼, ¼, ¼). Each run begins with a rough one in PBEsol, which in a charged cell gives a BRMIX warning, as it starts from neutral atoms. Every run is a single point at a structure that r²SCAN relaxed in our DFT code, in a cell that a learned potential had quenched. A defect's structure is a minimum from a search about one site. It needn't be the lowest there, nor its charge the stable one. The cell has one defect for about 100 O, and a uniform background cancels any charge. Its O are matched to the perfect film's by the least movement, which also names any vacant site, and a distance from the defect is from the nearest of that site and its H. The O K edge is the absorption of X-rays by one O's 1s electron, in the dipole approximation, as the mean of three polarisations. The cell is made self-consistent, without spin, with a whole 1s electron or half of one taken from that O and from the cell, in the meta-GGA r²SCAN or LAK. With that density held, the empty levels are found at four special k-points. A line's energy is its level, plus the cost in total energy of the whole hole in the same functional, plus one constant for each method, which puts crystalline ZnO's highest peak at 537.6 eV, the median of seven published spectra, which span 1.1 eV. Lines are Gaussians, 1 eV wide at half height, and there are no vibrations or excitations of a second electron. Everything is for 528 to 548 eV. The edge is where the cross-section first reaches 0.25 Mb, the mean energy is weighted by it, and a peak is a maximum that stands out by 3% of the highest. An initial-state shift is the depth of r²SCAN's 1s level with no hole, less the mean in the perfect cell. For that, the levels of the half of the atoms that lie furthest from the defect are aligned with the perfect cell's. The O is the hydroxyl's, or at a vacancy the one within 4 Å whose level the vacancy changes most, up or down. It's compared with the O at the same site of the perfect film. A film's spectrum would be the mean over all its O. In, Ga and Zn count as bonded to O within 2.65, 2.35 and 2.5 Å, and to H within 2.45, 2.2 and 2.25, and H to O within 1.3.", "film's_making": "The film is modelled by 8 cubic, periodic and stoichiometric cells of 180 atoms, with no surface and no hydrogen of their own. A learned potential cooled each from a melt, at 10 K/ps from 1,900 to 700 K, at no pressure. r²SCAN relaxed the cells to zero pressure, though a cube keeps a shear stress of about 1 GPa, and aged them: it put a vacancy (neutral, and +2) or a proton at each O, or a hydride beside each metal atom, relaxed, undid that and relaxed again, and kept any form that was over 0.04 eV lower with no O–O or metal–metal bond. A wider search can still find lower ones. A sputtered or ALD film isn't made so, and its structure may differ.", "known_errors": "At three sites in r²SCAN with a whole hole, a 3×3×3 mesh in place of the four k-points changed the cross-section by 1% on average, and moved the edge and peaks by at most 0.1 eV, though a faint peak can come or go. No larger cell was tried, and no second code has repeated a spectrum.", "lab_check": "Six measured peaks of crystalline β-Ga₂O₃, In₂O₃ and Mg(OH)₂ were compared with our nearest ones. On the scale that we had fixed beforehand, from the highest peaks of ZnO and MgO, r²SCAN's with a whole hole were 1.0 eV off on average, or 30% of the peaks' spacing, which misses our bar of 15%. That matched different peaks of MgO, so after seeing the spectra we set the scale here on ZnO alone. On it the miss is 0.5 eV (15%) with a whole hole in either functional, which is no fresh test. Half a hole does as well on the oxides, but gives no separate first peak in the hydroxide. The heights weren't checked, and we found no measured spectrum of a film like these or of a defect.", "series": "O K edges: oxygen vacancies in amorphous In–Ga oxide (In:Ga = 1:5)", "cell": {"name": "cell 4, site 140", "atoms_with_no_defect": "In12 Ga60 O108", "side_Å": 13.06, "film's_density_g/cm³": 5.5}, "charge": "0", "metals_about_the_vacant_site_in_the_perfect_film": "Ga4", "atoms_within_4_Å_of_the_defect_or_described_below,_by_their_numbers_in_this_cell,_xyz_in_Å": "the vacant site: 0.00 0.00 0.00; Ga 66: 1.55 -0.82 -0.61; Ga 23: -0.77 -0.71 -1.55; O 139: 1.97 0.47 0.81; Ga 37: 0.86 1.76 1.40; O 164: -2.34 -0.83 -0.36; O 81: -0.20 2.70 0.20; Ga 15: -2.36 -0.28 1.39; O 91: -0.63 0.94 -2.52; O 131: 1.44 -2.47 0.54; O 140: -1.18 -1.32 2.37; Ga 48: -0.40 2.55 -1.63; Ga 29: 0.34 -2.29 2.01; O 137: -2.28 1.53 1.41; O 154: -0.17 1.22 2.84; O 117: 1.74 -1.78 -2.29; O 74: 3.33 -0.26 -1.24; O 159: -1.72 -1.76 -2.84; O 130: 1.15 2.97 -2.41", "about_this_form": ["The film doesn't go back once this defect is undone, so its changes include a lasting rearrangement."], "O": "atom 74", "is": "the most changed O within 4 Å", "neighbours_(and_how_many_O_each_metal_has)": "Ga at 1.87 Å (5 O), Ga at 1.97 Å (4 O), In at 2.03 Å (6 O)", "from_the_defect_Å": 3.56, "in_the_perfect_film": "Ga at 1.80 Å (4 O), Ga at 1.90 Å (5 O), In at 2.18 Å (6 O)", "moved_from_there_Å": 0.23, "initial-state_shift_in_r²SCAN_eV": -0.67, "of_which_the_change_from_the_perfect_film_eV": -0.8, "absorption_in_the_perfect_film": {"cross-section_in_Mb_at_every_0.5_eV_from_528_eV": {"r²SCAN, whole hole": "0.00 0.00 0.00 0.00 0.00 0.00 0.00 0.03 0.09 0.21 0.40 0.80 1.28 1.31 1.29 1.27 1.09 0.87 0.67 0.50 0.41 0.43 0.43 0.36 0.32 0.32 0.39 0.51 0.55 0.51 0.45 0.43 0.39 0.36 0.35 0.39 0.44 0.45 0.42 0.42 0.42", "r²SCAN, half a hole": "0.00 0.00 0.00 0.00 0.00 0.00 0.01 0.04 0.10 0.16 0.26 0.52 0.84 1.06 1.36 1.57 1.42 1.26 1.05 0.76 0.63 0.60 0.52 0.44 0.38 0.39 0.49 0.61 0.68 0.60 0.53 0.48 0.44 0.41 0.43 0.48 0.49 0.48 0.47 0.48 0.47", "LAK, whole hole": "0.00 0.00 0.00 0.00 0.00 0.00 0.01 0.04 0.10 0.23 0.44 0.85 1.28 1.31 1.37 1.32 1.02 0.74 0.57 0.43 0.39 0.41 0.40 0.34 0.30 0.29 0.36 0.48 0.53 0.49 0.44 0.42 0.38 0.35 0.34 0.39 0.45 0.45 0.42 0.41 0.42"}, "peaks_in_eV_(and_Mb)": {"r²SCAN, whole hole": "534.2 (1.34), 542.0 (0.55)", "r²SCAN, half a hole": "535.5 (1.57), 542.0 (0.68)", "LAK, whole hole": "535.2 (1.39), 542.0 (0.53), 546.2 (0.46)"}, "edge_eV": {"r²SCAN, whole hole": 532.64, "r²SCAN, half a hole": 532.97, "LAK, whole hole": 532.55}, "mean_energy_eV": {"r²SCAN, whole hole": 538.74, "r²SCAN, half a hole": 539.07, "LAK, whole hole": 538.66}}, "absorption_with_the_defect": {"cross-section_in_Mb_at_every_0.5_eV_from_528_eV": {"r²SCAN, whole hole": "0.00 0.00 0.00 0.00 0.00 0.02 0.08 0.20 0.33 0.42 0.70 0.90 0.81 0.78 0.87 0.98 0.90 0.71 0.55 0.48 0.49 0.49 0.49 0.50 0.51 0.55 0.61 0.59 0.52 0.48 0.47 0.41 0.37 0.37 0.40 0.43 0.43 0.42 0.45 0.50 0.50", "r²SCAN, half a hole": "0.00 0.00 0.00 0.00 0.01 0.04 0.09 0.20 0.31 0.44 0.67 0.79 0.76 0.75 0.89 1.10 1.11 0.91 0.70 0.63 0.62 0.59 0.58 0.58 0.59 0.65 0.73 0.73 0.66 0.61 0.55 0.46 0.43 0.44 0.48 0.48 0.45 0.47 0.54 0.55 0.53", "LAK, whole hole": "0.00 0.00 0.00 0.00 0.00 0.03 0.10 0.23 0.32 0.42 0.73 0.90 0.84 0.87 0.94 0.93 0.81 0.63 0.51 0.47 0.46 0.43 0.43 0.46 0.46 0.50 0.56 0.56 0.51 0.48 0.45 0.40 0.36 0.37 0.41 0.44 0.43 0.42 0.46 0.50 0.48"}, "peaks_in_eV_(and_Mb)": {"r²SCAN, whole hole": "533.5 (0.90), 535.5 (0.98), 541.1 (0.62)", "r²SCAN, half a hole": "533.5 (0.79), 535.8 (1.14), 541.2 (0.74), 545.2 (0.49)", "LAK, whole hole": "533.4 (0.90), 535.2 (0.96), 541.2 (0.57)"}, "edge_eV": {"r²SCAN, whole hole": 531.67, "r²SCAN, half a hole": 531.7, "LAK, whole hole": 531.6}, "mean_energy_eV": {"r²SCAN, whole hole": 538.94, "r²SCAN, half a hole": 539.14, "LAK, whole hole": 538.87}}, "change_from_the_perfect_film_eV": {"edge": {"r²SCAN, whole hole": -0.96, "r²SCAN, half a hole": -1.27, "LAK, whole hole": -0.94}, "mean energy": {"r²SCAN, whole hole": 0.21, "r²SCAN, half a hole": 0.06, "LAK, whole hole": 0.21}}, "run_times": ["r²SCAN ground state, with core levels and field gradients, in VASP, 2 runs (179 to 180 atoms): 543 to 686 s each on 16 vCPUs (AMD EPYC, Intel Xeon).", "r²SCAN single point with a core hole, and its absorption at that density, in VASP, 2 runs (179 to 180 atoms): 2,311 to 2,674 s each on 16 vCPUs (AMD EPYC).", "r²SCAN single point with half a core hole, and its absorption at that density, in VASP, 2 runs (179 to 180 atoms): 2,098 to 2,784 s each on 16 vCPUs (Intel Xeon).", "LAK single point with a core hole, and its absorption at that density, in VASP, 2 runs (179 to 180 atoms): 3,037 to 3,893 s each on 16 vCPUs (AMD EPYC).", "LAK ground state, with core levels and field gradients, in VASP, 2 runs (179 to 180 atoms): 703 to 755 s each on 16 vCPUs (Intel Xeon)."]}